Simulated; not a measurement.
{"formula": "CuScSnSe2S", "space_group": "Cmcm", "property": "lattice thermal conductivity", "of": {"temperature_K": 300}, "method": {"name": "harmonic phonons by finite displacements in r²SCAN", "program": "Our DFT code for the forces and phonopy 4.13 for the interpolation, with our own scripts for the force constants and sums", "known_error": "In our tests of r²SCAN, 11 of 136 crystals with a measured structure had an imaginary mode, and in 7 crystals whose lowest mode was at 20i to 73i cm⁻¹, VASP's lay within 9 cm⁻¹ of it."}, "notes": ["The values leave out spin–orbit coupling.", "The remaining notes are on the crystal's structure and ground state.", "r²SCAN puts Cu's and Ag's filled d levels too high, so such a compound's gap is typically 0.6 to 1.1 eV too narrow, and can close."], "caution": "Some of these results are doubtful; see the notes after them.", "values": {"conductivity_W_per_m_K": null}, "structure": {"cell": {"a": 3.887, "b": 13.186, "c": 9.775}, "sites": [["Cu", "4c", 0, 0.4755, 0.25], ["Sc", "4a", 0, 0, 0], ["Sn", "4c", 0, 0.7403, 0.25], ["Se", "8f", 0, 0.3604, 0.0574], ["S", "4c", 0, 0.0724, 0.25]], "relaxed_in": "r²SCAN", "starting_structure": "a calculated one from the Open Quantum Materials Database"}, "ground_state": {"method": "r²SCAN", "program": "our DFT code", "energy_above_hull_meV_per_atom": 61, "magnetic_order": "none"}, "notes_on_the_results": {"notes": ["No conductivity was calculated, since the Boltzmann equation needs every phonon to be real.", "There are imaginary modes at 6 of the 6 wavevectors that were calculated. The lowest calculated mode is 54i cm⁻¹ at Γ. It has 69% of its kinetic energy on Sn and 23% on Se, and moves the atoms mostly along a. Sn moves furthest. So the crystal would distort at 0 K, unless zero-point motion prevents it. Heat can make such a structure stable, which harmonic phonons can't show."]}, "run_times": {"this_property": ["Our DFT code, r²SCAN single point, 15 runs (12 atoms, 96 k-points): 22 to 90 s each on 4 vCPUs, summing to 12 min.", "Our DFT code, r²SCAN single point, 40 runs (24 atoms, 48 k-points): 14 to 55 s each on 16 vCPUs, summing to 17 min.", "Our DFT code, r²SCAN DFPT permittivity and Born charges with their ground state (12 atoms, 96 k-points, further k-points of its own for the field's response): 84 s on 16 vCPUs (Intel Xeon).", "phonopy, phonon spectrum and thermal properties from given force constants (12 atoms): 7 s on 4 vCPUs (Intel Xeon).", "phonopy, phonon density of states from given force constants (12 atoms): 3 s on 4 vCPUs (Intel Xeon).", "Together these used 5.7 vCPU-hours."]}}